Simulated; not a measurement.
{"formula": "SrTaF7", "space_group": "P2_1/m", "property": "point defect", "of": {"defect": "Ti on Ta's site"}, "method": {"name": "DD-RSH-CAM supercell at one k-point, with the atoms held where r²SCAN left them after a search in PBEsol, and corrected for its size", "program": "Our DFT code for the hybrid's energies, with VASP 6.6.1 for the search and the defect's orbitals, our DFT code for the band gap and the permittivities, and pydefect 0.10.1 for the correction", "known_error": "Four deep acceptors' levels were 0.4 to 1.2 eV deeper than measured. Those checks against measurement, and any on this hybrid's levels in the notes, took its energies from VASP, and weren't repeated with our DFT code's, which are used here."}, "notes": ["Charges from +1 to −2 were calculated, in a supercell of 72 atoms whose images lie 9.9 Å apart. There, at one mean-value k-point, away from Γ, VASP relaxed eleven defect structures with PBEsol, and then, with r²SCAN, the best at each charge that the defect held. A relaxation stops, often at its first step in the second functional, once it is predicted to gain under 4 meV more in the first or 8 meV in the second, and that gain is counted. One that runs out of steps may have up to 50 meV left. The size correction (after Kumagai and Oba) uses a static permittivity of 7.7 to 8.6 by axis.", "Where Ti has a partly filled d or f shell, its levels are less sure, since its structures and spins are r²SCAN's, and a hybrid too can misplace such a shell.", "This Ti has no valence electron left to give once the defect's charge is −1, so at +1 the further holes are on the host's atoms, some of which may have formed a new bond. Only the nearest neighbours are listed, so longer bonds may be left out.", "The remaining notes are on the crystal's structure and ground state.", "The gap of a halide in r²SCAN is typically 25 to 35% too narrow, by our tests."], "caution": "Some of these results are doubtful; see the notes after them.", "values": {"host_band_gap_eV": 11.71, "stable_charges": [1, 0, -1, -2], "transition_levels": [{"charges": "+1/0", "above_valence_band_eV": 2.55, "below_conduction_band_eV": 9.16}, {"charges": "0/-1", "above_valence_band_eV": 4.69, "below_conduction_band_eV": 7.03}, {"charges": "-1/-2", "above_valence_band_eV": 9.64, "below_conduction_band_eV": 2.07}]}, "structure": {"cell": {"a": 4.875, "b": 7.218, "c": 6.718, "beta": 94.29}, "sites": [["Sr", "2e", 0.031, 0.25, 0.3169], ["Ta", "2e", 0.4644, 0.25, 0.7817], ["F", "2e", 0.1671, 0.25, 0.9542], ["F", "2e", 0.5837, 0.25, 0.5053], ["F", "2e", 0.649, 0.25, 0.0514], ["F", "4f", 0.1923, 0.0758, 0.6412], ["F", "4f", 0.3239, 0.5264, 0.2155]], "relaxed_in": "r²SCAN", "starting_structure": "a calculated one from the Materials Project"}, "ground_state": {"method": "r²SCAN", "program": "our DFT code", "energy_above_hull_meV_per_atom": 0, "magnetic_order": "none"}, "notes_on_the_results": {"notes": ["VASP then ran DD-RSH-CAM on four of the defect's structures and on the perfect cell, with the atoms held. Those are the states that were stable in r²SCAN or might become so, and the hybrid hasn't tested any other charge. The valence-band top is the perfect cell's highest level, moved by r²SCAN's step from its k-point to the true top, and the gap of 11.7 eV is DD-RSH-CAM's by our DFT code. These values leave out spin–orbit coupling, which narrows the ground state's gap by 0.04 eV. DD-RSH-CAM's share of exact exchange falls from 100% at short range to 42% at long range, which is the inverse of the crystal's electronic permittivity, and is half way between at 0.3 Å. Where a band edge is made of d levels whose shell isn't full, DD-RSH-CAM's gap can be far too wide: by 1 to 3 eV in the monoxides from MnO to NiO (Liu et al., 2020, J. Phys.: Condens. Matter 32, 015502). In our tests it is 0.7 eV too wide in TiO₂, whose shell is empty, and in LiCoO₂, whose cobalt has no moment, it is 6.5 eV where HSE06 gives 4.2. Our DFT code then ran each of VASP's DD-RSH-CAM supercells again, with its own PAW files, starting from VASP's spins, and sought no other spin. The hybrid's energies and forces, the potentials for its size corrections and the perfect cell's levels are all our DFT code's. VASP's runs give only the shapes and heights of the defect's orbitals, which decide whether a state counts, and the atoms' shares of the spin.", "As the Fermi level rises through the gap, the defect's charge goes from +1 to 0, then −1, then −2. (+1/0) lies 2.55 eV above the valence-band top and 9.16 eV below the conduction-band bottom. (0/−1) lies 4.69 eV above the valence-band top and 7.03 eV below the conduction-band bottom. (−1/−2) lies 9.64 eV above the valence-band top and 2.07 eV below the conduction-band bottom.", "Counting from the valence-band top, the study from r²SCAN's energies, in HSE06's gap of 7.8 eV, has (+1/0) at 0.76 eV; (0/−1) at 2.15 eV; (−1/−2) at 7.53 eV. That puts (+1/0) 7.08 eV, (0/−1) 5.70 eV and (−1/−2) 0.32 eV below HSE06's conduction-band bottom.", "At a charge of −1, it has 7 F at 1.88 to 2.04 Å, where Ta had 7 F at 1.91 to 2.01 Å. At a charge of −2, with one unpaired electron and 98% of the atoms' spin on one Ti, it has 7 F at 1.96 to 2.10 Å, where Ta had 7 F at 1.91 to 2.01 Å. At a charge of 0, with one unpaired electron and 96% of the atoms' spin on two F, it has 7 F at 1.84 to 2.11 Å, where Ta had 7 F at 1.91 to 2.01 Å, and lies 0.3 Å off the site. At a charge of +1, it has 6 F at 1.81 to 2.12 Å, where Ta had 7 F at 1.91 to 2.01 Å (of which 1 F is now 3.14 Å away), and lies 0.4 Å off the site, and one F atom has moved 1.6 Å off its site.", "At a charge of +1, DD-RSH-CAM leaves a force of 4.4 eV/Å, net of any in the perfect cell, on an atom, so that state might gain up to some tenths of an eV by relaxing.", "In the study in r²SCAN, the last hole at a charge of +1 is bound hardly more deeply, if at all, than one that traps itself in the perfect crystal, which gains 1.61 eV with its self-interaction avoided. So it may belong or pass to the host, and that charge may not be stable. In the study in r²SCAN, the last electron at a charge of −2 is bound hardly more deeply, if at all, than one that traps itself in the perfect crystal, which gains 1.27 eV with its self-interaction avoided. So it may belong or pass to the host, and that charge may not be stable."]}, "run_times": {"this_property": ["Our DFT code, r²SCAN DFPT permittivity and Born charges with their ground state (18 atoms, 40 k-points, further k-points of its own for the field's response): 9 s on 16 vCPUs (AMD EPYC).", "Our DFT code, RPA@r²SCAN dielectric matrix at one q-point with its ground state (18 atoms, 2 k-points, 983 empty bands, 150 eV screening cutoff): 18 s on 16 vCPUs (AMD EPYC).", "Our DFT code, DD-RSH-CAM single point (18 atoms, 24 k-points): 42 s on 16 vCPUs (AMD EPYC).", "Our DFT code, DD-RSH-CAM's screened stand-in single point with band energies (18 atoms, 24 k-points, bands at 2 k-points): 60 s on 16 vCPUs (AMD EPYC).", "Our DFT code, r²SCAN single point (18 atoms, 40 k-points): 8 s on 4 vCPUs (AMD EPYC).", "Our DFT code, HSE06 single point with band energies (18 atoms, 24 k-points, bands at 2 k-points): 48 s on 16 vCPUs (AMD EPYC).", "Our DFT code, r²SCAN single point with band energies (18 atoms, 72 k-points, bands at 4 k-points): 11 s on 4 vCPUs (AMD EPYC).", "Our DFT code, r²SCAN DFPT Γ-point phonons, permittivity and Born charges with their ground state (18 atoms, 40 k-points, further k-points of its own for the field's response): 30 s on 16 vCPUs (AMD EPYC).", "pydefect, finite-size charge corrections, 17 runs: 2 to 4 s each on 4 vCPUs, summing to 41 s.", "Our DFT code, DD-RSH-CAM single point of a supercell, 5 runs (72 atoms, 1 k-point): from 9.6 min to 31 min (spin-polarised) on 4 vCPUs (Intel Xeon), summing to 83 min.", "Its runs, timed or not, include those on the perfect crystal, and the semilocal search for the defect's structures."]}}